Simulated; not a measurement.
{"formula": "SbO2", "space_group": "C2/c", "property": "elastic stiffness", "method": {"name": "r²SCAN, from the stresses under strains of about 1% with the atoms relaxed, at 0 K", "program": "dft", "known_error": "In our tests of r²SCAN on semiconductors and insulators without moments, the bulk modulus was typically 6% from the measured one (167 crystals), and the shear modulus 4%, mostly too high (57)."}, "notes": ["The constants are the independent ones, in Voigt's notation, with x along a and y in the plane of a and b.", "The first three moduli are a polycrystal's, as Hill's means of Reuss's and Voigt's bounds, and they give the sound speeds and the Debye temperature. The hydrostatic bulk modulus is a single crystal's, in the limit of zero pressure. The minimum conductivity is Cahill's estimate of what vibrations alone would carry in the same solid fully disordered, at high temperature, and isn't the crystal's.", "An elastically stable crystal can still have unstable vibrations.", "The values leave out spin–orbit coupling.", "The remaining notes are on the crystal's structure and ground state.", "The gap in r²SCAN is typically 20 to 30% too narrow, by our tests."], "values": {"bulk_modulus_GPa": 103, "shear_modulus_GPa": 74.7, "young_modulus_GPa": 181, "poisson_ratio": 0.21, "elastically_stable": true, "elastic_constants_GPa": {"C11": 272, "C12": 54.6, "C13": 53.8, "C22": 195, "C23": 67.3, "C33": 180, "C44": 107, "C55": 78.5, "C66": 62.4, "C15": -28.6, "C25": -4.0, "C35": -54.6, "C46": -8.0}, "density_g_per_cm3": 6.61, "hydrostatic_bulk_modulus_GPa": 95.2, "bulk_modulus_bounds_GPa": [95.2, 111], "shear_modulus_bounds_GPa": [68.6, 80.9], "universal_anisotropy_index": 1.1, "bulk_over_shear_modulus": 1.38, "young_moduli_along_x_y_z_GPa": [244, 160, 119], "linear_compressibilities_along_x_y_z_per_TPa": [2.6, 2.7, 5.2], "longitudinal_sound_speed_km_per_s": 5.54, "transverse_sound_speed_km_per_s": 3.36, "mean_sound_speed_km_per_s": 3.72, "debye_temperature_K": 472, "minimum_lattice_thermal_conductivity_W_per_m_K": 1.2}, "measured": ["Measured: bulk modulus 105 GPa (powder, 296 K, synchrotron XRD in a diamond anvil cell).", "Measured on Sb2O4 (phase not stated): density 6.64 g/cm³ (artificial, from specific gravity).", "Measured on Sb2O4 (phase not stated): density 6.695 g/cm³ (specific gravity).", "Measured on Sb2O4 (orthorhombic, Pna21): density 6.64 g/cm³ (298 K)."], "structure": {"cell": {"a": 12.126, "b": 4.864, "c": 5.406, "beta": 104.22}, "sites": [["Sb", "4c", 0.25, 0.25, 0], ["Sb", "4e", 0, 0.2124, 0.25], ["O", "8f", 0.0938, 0.0876, 0.9657], ["O", "8f", 0.1924, 0.4484, 0.6761]], "relaxed_in": "r²SCAN", "starting_structure": "a measured one from the Crystallography Open Database"}, "ground_state": {"method": "r²SCAN", "program": "dft", "energy_above_hull_meV_per_atom": 0, "magnetic_order": "none"}, "run_times": {"this_property": ["r²SCAN relaxation in a fixed cell for the elastic constants, 9 runs (12 atoms, 120 k-points): from 4 s (1 step) to 28 s (6 steps) on 16 vCPUs, summing to 2.5 min."]}}